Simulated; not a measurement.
{"formula": "C13H12N2O", "space_group": "P-1", "property": "band gap", "method": {"name": "HSE06, without phonons or spin–orbit coupling, but for the values that name the coupling", "program": "dft", "known_error": "In our tests on crystals of molecules or rare-gas atoms, HSE06's gap was 2 to 4.6 eV narrower than our G₀W₀'s and 3.8 narrower than one measured band gap, though 0.3 above one edge of absorption."}, "notes": ["HSE06's band edges were sought on its k-mesh, at points where the ground state's bands lie at or near their edges, and where its own levels pointed to a narrower gap. So a place that symmetry doesn't fix is usually taken from those bands, and is only rough.", "Coordinates of k are in the reciprocal axes of the conventional cell."], "structure": {"cell": {"a": 5.826, "b": 7.543, "c": 12.076, "alpha": 97.41, "beta": 93.25, "gamma": 109.04}, "sites": [["C", "2i", 0.0443, 0.0153, 0.2054], ["C", "2i", 0.1399, 0.8734, 0.1721], ["C", "2i", 0.1673, 0.2692, 0.9708], ["C", "2i", 0.1736, 0.9925, 0.852], ["C", "2i", 0.1754, 0.6136, 0.4053], ["C", "2i", 0.1811, 0.5255, 0.2977], ["C", "2i", 0.2841, 0.1371, 0.9408], ["C", "2i", 0.3792, 0.8072, 0.5917], ["C", "2i", 0.3796, 0.353, 0.6747], ["C", "2i", 0.3892, 0.7182, 0.4747], ["C", "2i", 0.3876, 0.2644, 0.568], ["C", "2i", 0.4052, 0.5402, 0.2573], ["C", "2i", 0.4227, 0.4284, 0.1493], ["H", "2i", 0.001, 0.5998, 0.4368], ["H", "2i", 0.0112, 0.4449, 0.2459], ["H", "2i", 0.1382, 0.1282, 0.2741], ["H", "2i", 0.1481, 0.5009, 0.074], ["H", "2i", 0.2079, 0.8348, 0.6003], ["H", "2i", 0.2071, 0.3401, 0.7078], ["H", "2i", 0.2187, 0.1794, 0.5165], ["H", "2i", 0.2573, 0.8856, 0.8293], ["H", "2i", 0.3074, 0.8711, 0.2152], ["H", "2i", 0.3933, 0.7142, 0.6525], ["H", "2i", 0.4538, 0.1493, 0.9873], ["H", "2i", 0.4712, 0.0585, 0.3843], ["O", "2i", 0.4172, 0.6444, 0.8588], ["N", "2i", 0.0371, 0.7325, 0.0868], ["N", "2i", 0.2444, 0.4083, 0.0653]], "relaxed_in": "r²SCAN+rVV10", "starting_structure": "a measured one from the Crystallography Open Database"}, "values": {"band_gap_eV": 4.17, "gap_type": "indirect, but nearly direct", "valence_top_at": "zone-boundary point k = (0.5, −0.5, 0.5)", "conduction_bottom_at": "near k = (0.43, 0.12, −0.32)", "least_direct_gap_eV": 4.19, "least_direct_gap_at": "near k = (0.45, 0.18, −0.37)", "band_gap_with_spin_orbit_eV": 4.17}, "ground_state": {"method": "r²SCAN+rVV10", "program": "dft", "energy_above_hull_meV_per_atom": 161, "band_gap_eV": 3.43, "magnetic_order": "none"}, "notes_on_the_results": {"notes": ["Spin–orbit coupling doesn't change the gap in r²SCAN on this structure, and so is taken not to change HSE06's.", "The remaining notes are on the crystal's structure and ground state.", "Its volume ends 6% smaller than in the measured structure from which it began. The calculation leaves out thermal and zero-point expansion."]}, "run_times": {"this_property": ["HSE06 single point with band energies (56 atoms, 16 k-points, bands at 7 k-points): 22 s on 16 vCPUs (AMD EPYC).", "r²SCAN single point, 2 runs (56 atoms): 8 s (24 k-points) and 19 s (100 k-points) on 16 vCPUs (AMD EPYC).", "r²SCAN single point with band energies, 3 runs (56 atoms, 24 k-points): from 9 s (bands at 15 k-points) to 19 s (bands at 88 k-points) on 16 vCPUs (AMD EPYC), summing to 40 s.", "r²SCAN+SOC single point with band energies (56 atoms, 24 k-points, with a search for the band edges over many further k-points): 22 s on 16 vCPUs (Intel Xeon).", "Together these used 30 vCPU-minutes.", "Of these, the runs added for a study of the band edges with spin–orbit coupling (methods run: r²SCAN, r²SCAN+SOC) used 24 vCPU-minutes.", "A calculation may also rest on runs that weren't added for it."]}}